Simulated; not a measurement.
{"formula": "LiTa3O8", "space_group": "C2/c", "property": "point defect", "of": {"defect": "O vacancy", "site": ["O", "8f", 0.1461, 0.0491, 0.0639]}, "method": {"name": "HSE06 supercell at one k-point, with the atoms relaxed from where r²SCAN left them after a search in PBEsol, and corrected for its size, with r²SCAN's changes of energy in a larger supercell of 192 atoms", "program": "VASP 6.6.1, with our DFT code for the band gap and the permittivities, and pydefect 0.10.1 for the correction", "known_error": "Seven anion vacancies' levels were 0.5 eV from measured ones on average; those tests had no larger supercell and no relaxation in the hybrid."}, "notes": ["An element's sites are numbered in the order in which the structure lists them.", "The remaining notes are on the crystal's structure and ground state.", "In a wide-gap oxide of Ti, V, Nb, Ta, Mo or W, the gap in r²SCAN is typically 0 to 15% below the measured edge of absorption, by our tests."], "caution": "Some of these results are doubtful; see the notes after them.", "structure": {"cell": {"a": 9.429, "b": 11.565, "c": 5.045, "beta": 90.95}, "sites": [["Li", "4e", 0, 0.1571, 0.25], ["Ta", "4e", 0, 0.6692, 0.25], ["Ta", "8f", 0.2406, 0.0868, 0.7463], ["O", "8f", 0.1167, 0.197, 0.6048], ["O", "8f", 0.1166, 0.3219, 0.0754], ["O", "8f", 0.1325, 0.4365, 0.5817], ["O", "8f", 0.1461, 0.0491, 0.0639]], "relaxed_in": "r²SCAN", "starting_structure": "a calculated one from the Materials Project"}, "values": {"host_band_gap_eV": 4.98, "stable_charges": [2, 1, 0], "further_charges_may_be_stable": true, "transition_levels": [{"charges": "+2/+1", "above_valence_band_eV": 3.9, "below_conduction_band_eV": 1.08}, {"charges": "+1/0", "above_valence_band_eV": 3.99, "below_conduction_band_eV": 0.99}], "capture_of_a_carrier": {"charge_before": 1, "captures": "hole", "zero_phonon_line_eV": 3.9, "relaxation_energy_eV": 1.42, "mean_phonon_energy_meV": 60, "huang_rhys_factor": 23.6, "classical_barrier_to_nonradiative_capture_eV": 1.09, "emission_peak_if_radiative_eV": 2.49, "emission_width_at_300_K_eV": 0.76}}, "ground_state": {"method": "r²SCAN", "program": "our DFT code", "energy_above_hull_meV_per_atom": 0, "magnetic_order": "none"}, "notes_on_the_results": {"notes": ["Charges from +2 to 0 were calculated, in a supercell of 96 atoms whose images lie 10.1 Å apart. There, at one mean-value k-point, away from Γ, VASP relaxed 18 defect structures with PBEsol, and then, with r²SCAN, the best at each charge that the defect held. A relaxation stops, often at its first step in the second functional, once it is predicted to gain under 4 meV more in the first or 8 meV in the second, and that gain is counted. One that runs out of steps may have up to 50 meV left. The size correction (after Kumagai and Oba) uses a static permittivity of 24 to 30 by axis. Each of three sites of O had its own search through the charges. The numbers here are for the site O4, on which the defect costs least in r²SCAN, to within 0.1 eV, in mid-gap. Of the four sites that O has, only three were calculated.", "VASP then relaxed the perfect cell and three of the defect's structures in HSE06, on the same lattice. The perfect cell's atoms moved by up to 0.02 Å, which gained 0.12 eV, and the defect's structures were given the same moves beforehand. The valence-band top is the perfect cell's highest level, moved by r²SCAN's step from its k-point to the true top. The gap of 4.98 eV is HSE06's by our DFT code on r²SCAN's structure, plus the 0.04 eV by which relaxing widened it at the cell's k-point. These values leave out spin–orbit coupling, which narrows the ground state's gap by 0.03 eV.", "With r²SCAN, VASP also relaxed the states that are stable or nearly so in a larger supercell, of 192 atoms whose images lie 13.7 Å apart, and corrected them likewise. That changed their energies by +0.09 eV at +2, +0.02 eV at +1 and 0.00 eV at 0. HSE06 wasn't run in that cell, and its energies at those charges are given the same changes.", "As the Fermi level rises through the gap, the defect's charge goes from +2 to +1, then 0. (+2/+1) lies 3.90 eV above the valence-band top and 1.08 eV below the conduction-band bottom. (+1/0) lies 3.99 eV above the valence-band top and 0.99 eV below the conduction-band bottom. No negative state was found to be stable in the gap.", "Counting from the valence-band top, the study from r²SCAN's energies, in HSE06's gap of 4.94 eV on r²SCAN's structure, has (+2/+1) at 3.76 eV; (+1/0) at 3.94 eV.", "At a charge of +2, its 2 nearest Ta (at first 1.89 to 2.01 Å away) move about 0.3 Å outwards, and its nearest Li (at first 2.11 Å away) moves about 0.45 Å outwards. At a charge of +1, with one unpaired electron and 70% of the atoms' spin on two Ta, its 2 nearest Ta (at first 1.89 to 2.01 Å away) move about 0.15 Å outwards, and its nearest Li (at first 2.11 Å away) moves about 0.4 Å outwards. At a charge of 0, its 2 nearest Ta (at first 1.89 to 2.01 Å away) move about 0.05 Å inwards, and its nearest Li (at first 2.11 Å away) moves about 0.35 Å outwards.", "The defect's own relaxation in HSE06 gained 0.03 eV at +2, 0.02 eV at +1 and 0.02 eV at 0.", "At a charge of +1 the defect can capture a hole from the valence-band top, which frees 3.90 eV. The atoms then move, by 4.6 amu^½ Å in mass-weighted distance, and give 1.42 eV to phonons, so the emission peaks at 2.49 eV. Of that relaxation, 0.35 eV is the correction for the cell's size, mostly for the ions' polarisation beyond it. The motion and its forces are only those within the cell. By the forces that set off that motion, the phonons' mean energy is 60 meV, and so the Huang–Rhys factor is 24. That makes the band 0.69 eV wide at half its height in the cold, and 0.76 eV at 300 K. The two states' parabolas cross 1.1 eV up, which is the classical barrier to capture without light. Any error in HSE06's gap passes into these energies. Stiff modes rule the phonons' mean energy, so the Huang–Rhys factor is a lower bound. In our one test, HSE06 put the emission of C in GaN 0.6 eV too low.", "No run was made at a negative charge, since the search stops where PBEsol shows no level of the defect's own for more electrons, so such a state isn't ruled out.", "The levels on the other sites are only for information, and are from r²SCAN's energies in the first supercell, counted from HSE06's valence-band top. On O2 it costs 0.08 eV more in mid-gap, and has (+2/+1) at 4.08 eV; (+1/0) at 4.48 eV. On O1 it costs 0.61 eV more in mid-gap, and has (+2/0) at 3.86 eV. Another site is within 0.1 eV of the cheapest somewhere in the gap, and its donor and deepest levels may differ from the reported site's by over 0.25 eV, so the real crystal may have both sites' levels.", "The charge +1 is stable by only 0.05 eV, which is within this method's error, so it may not be stable at all. In such a compound of Ta, HSE06's gap may be too wide as well as too narrow, and the levels' depths err with it."]}, "run_times": {"this_property": ["Our DFT code, r²SCAN single point (24 atoms, 36 k-points): 7 s on 4 vCPUs (AMD EPYC 9R45).", "Our DFT code, HSE06 single point with band energies (24 atoms, 24 k-points, bands at 6 k-points): 64 s on 16 vCPUs (AMD EPYC).", "Our DFT code, r²SCAN single point with band energies (24 atoms, 90 k-points, bands at 4 k-points): 7 s on 16 vCPUs (AMD EPYC).", "Our DFT code, r²SCAN DFPT Γ-point phonons, permittivity and Born charges with their ground state (24 atoms, 36 k-points, further k-points of its own for the field's response): 52 s on 16 vCPUs (AMD EPYC).", "pydefect, finite-size charge corrections, 24 runs: 2 to 3 s each on 4 vCPUs, summing to 52 s.", "Its runs, timed or not, include those on the perfect crystal, and the semilocal search for the defect's structures."]}}